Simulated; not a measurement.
{"formula": "Ba2BiInTe5", "space_group": "Cmc2_1", "property": "spontaneous polarisation and its reversal", "method": {"name": "r²SCAN+rVV10, with a search for a non-polar structure from which the Berry phase could be followed, at 0 K", "program": "The DFT code, with our own scripts for that search", "known_error": "In our tests on eight crystals a second program repeated the reference's energy within about 4 meV per atom, but those references all had sound paths to their crystals, and lay less than 200 meV per atom above them."}, "notes": ["The reference was relaxed with its symmetry held, and is given with its own axes, origin and order of sites.", "The search went on to far references, which take a large shear, or a shift of over 1.2 Å for some atom or 0.56 Å as a root mean square.", "References were sought only in the crystal's primitive cell. An antipolar order that needs a larger cell wasn't tried, and could lie far lower, even below the crystal.", "The values leave out spin–orbit coupling.", "The remaining notes are on the crystal's structure and ground state.", "The ground state's two gaps alone don't show whether spin–orbit coupling has inverted the bands.", "Without spin–orbit coupling, the gap in r²SCAN+rVV10 of a compound of Pb, Bi or Po can be far wider than the real one, as it is in PbTe and Bi₂Te₃.", "With spin–orbit coupling a gap in r²SCAN+rVV10 is usually too narrow, unless the bands are inverted, so it needn't be nearer the real one than the gap without."], "caution": "Some of these results are doubtful; see the notes after them.", "structure": {"cell": {"a": 4.601, "b": 20.481, "c": 14.047}, "sites": [["Ba", "4a", 0, 0.1135, 0], ["Ba", "4a", 0, 0.1278, 0.3732], ["Bi", "4a", 0, 0.2149, 0.6637], ["In", "4a", 0, 0.4377, 0.2452], ["Te", "4a", 0, 0.0473, 0.6294], ["Te", "4a", 0, 0.2837, 0.0166], ["Te", "4a", 0, 0.3086, 0.323], ["Te", "4a", 0, 0.3583, 0.6846], ["Te", "4a", 0, 0.4962, 0.916]], "relaxed_in": "r²SCAN+rVV10", "starting_structure": "a calculated one from the Alexandria database"}, "values": {"spontaneous_polarisation_μC_per_cm2": null, "switching_barrier_upper_bound_meV_per_atom": null, "polar_well_depth_upper_bound_meV_per_atom": null, "ideal_switching_field_upper_bound_MV_per_cm": null, "reference_energy_above_the_crystal_meV_per_atom": 105, "reference_structure": {"space_group": "Cmcm", "cell": {"a": 4.878, "b": 20.447, "c": 13.106}, "sites": [["Ba", "8f", 0, 0.3918, 0.054], ["Bi", "4c", 0, 0.7301, 0.25], ["In", "4c", 0, 0.0977, 0.25], ["Te", "4a", 0, 0, 0], ["Te", "4c", 0, 0.5313, 0.25], ["Te", "4c", 0, 0.8687, 0.25], ["Te", "8f", 0, 0.2033, 0.0961]]}}, "ground_state": {"method": "r²SCAN+rVV10", "program": "dft", "energy_above_hull_meV_per_atom": 0, "magnetic_order": "none"}, "notes_on_the_results": {"notes": ["No polarisation or barrier is given. The reference is a non-polar structure halfway to the reversed crystal, but it has no gap, or one under 0.15 eV, in r²SCAN+rVV10 (whose gaps are usually too narrow). Each atom is taken straight to a nearby place of its kind in the reversed copy, so routes on which a group turns far, and most on which layers slide, aren't tried.", "With no path to it, a reference this high says little of how firmly the crystal is polar, and no depth is given for the polar well.", "A far one, in space group C2/c, lies 203 meV per atom above the crystal. It gives no polarisation, since it has no gap, or one under 0.15 eV, in r²SCAN+rVV10 (whose gaps are usually too narrow)."]}, "run_times": {"this_property": ["r²SCAN+rVV10 relaxation, 9 runs (18 atoms): from 24 s (60 k-points, 2 steps) to 65 s (160 k-points, 5 steps) on 16 vCPUs (AMD EPYC), summing to 6.3 min.", "The learned potential PET-OMat, screening of polarisation-switching paths (18 atoms, 2 paths): 13 s on 4 vCPUs (Intel Xeon).", "Together these used 1.7 vCPU-hours."]}}